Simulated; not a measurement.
{"formula": "S5I2O18", "space_group": "C2/c", "property": "Bader charges", "method": {"name": "r²SCAN+rVV10, with Bader's analysis of the density", "program": "our DFT code", "known_error": "In our tests on over 100 crystals, our DFT code's and VASP's mean charges of an element differed by 0.01 e in the median, and by about 0.3 e at most, in perchlorates, where our DFT code's match a calculation with all the electrons."}, "notes": ["Sites are numbered by element in the order of the structure's list, and are given only where an element's atoms differ by 0.05 e or more.", "A Bader charge is not an oxidation state: in a salt it's usually smaller, and in an alloy it also counts how the atoms share the space.", "Our own script averages the atoms' charges, and gives any maximum of the density on a bond between two like atoms of a non-metal or metalloid to those atoms.", "The values leave out spin–orbit coupling.", "The remaining notes are on the crystal's structure and ground state.", "The gap in r²SCAN+rVV10 is typically 20 to 30% too narrow, by our tests."], "structure": {"cell": {"a": 28.927, "b": 5.513, "c": 9.056, "beta": 103.72}, "sites": [["S", "4e", 0, 0.183, 0.25], ["S", "8f", 0.0821, 0.1098, 0.7781], ["S", "8f", 0.2098, 0.456, 0.8271], ["I", "8f", 0.1434, 0.2993, 0.5095], ["O", "8f", 0.0303, 0.3059, 0.373], ["O", "8f", 0.0303, 0.0042, 0.6756], ["O", "8f", 0.0757, 0.1774, 0.9238], ["O", "8f", 0.0897, 0.3062, 0.6789], ["O", "8f", 0.1148, 0.0956, 0.2785], ["O", "8f", 0.1767, 0.4656, 0.1681], ["O", "8f", 0.1913, 0.2422, 0.88], ["O", "8f", 0.2006, 0.3147, 0.4232], ["O", "8f", 0.2418, 0.0232, 0.1789]], "relaxed_in": "r²SCAN+rVV10", "starting_structure": "a calculated one from the Materials Project"}, "values": {"mean_charges_e": {"S": 3.93, "I": 1.77, "O": -1.29}, "charges_of_unlike_sites_e": {"O1": -1.34, "O2": -1.25, "O3": -1.35, "O4": -1.33, "O5": -1.31, "O6": -1.18, "O7": -1.36, "O8": -1.14, "O9": -1.32}, "mean_basin_volumes_Å3": {"S": 3.9, "I": 23.4, "O": 15.5}}, "ground_state": {"method": "r²SCAN+rVV10", "program": "our DFT code", "energy_above_hull_meV_per_atom": 0, "magnetic_order": "none"}, "run_times": {"this_property": ["Our DFT code, r²SCAN+rVV10 single point with Bader charges (50 atoms, 60 k-points): 47 s on 16 vCPUs (AMD EPYC)."]}}